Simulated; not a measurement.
{"formula": "PmTb3N4", "space_group": "P2/c", "property": "effective masses", "method": {"name": "r²SCAN without spin–orbit coupling or phonons, as the bare bands' conductivity masses, averaged over each edge's carriers at 300 K", "program": "Our DFT code and BoltzTraP2 26.3.1"}, "notes": ["A carrier's mass is the harmonic mean over directions.", "The distance to the next band is the least at one k-point, among the states within 0.1 eV of the edge.", "Real 4f levels, which are left out, can lie within the gap, and then take the place of a band edge.", "The remaining notes are on the crystal's structure and ground state.", "Pm and Tb are calculated as trivalent, with their 4f electrons held in the core, so those moments and levels are left out. Their PAW files are pslibrary's, regenerated with an added f projector that was set by agreement with VASP."], "caution": "Some of these results are doubtful; see the notes after them.", "structure": {"cell": {"a": 6.089, "b": 7.032, "c": 6.088, "beta": 109.48}, "sites": [["Pm", "2e", 0, 0.1262, 0.25], ["Tb", "2e", 0, 0.6237, 0.25], ["Tb", "2f", 0.5, 0.3761, 0.25], ["Tb", "2f", 0.5, 0.8734, 0.25], ["N", "4g", 0.2514, 0.3782, 0.5036], ["N", "4g", 0.2561, 0.1286, 0.9989]], "relaxed_in": "r²SCAN", "starting_structure": "a calculated one from the Alexandria database"}, "values": {"electron_mass_mₑ": 0.17, "electron_masses_by_direction_mₑ": {"along b": 0.16, "along [101]": 0.16, "along [10−1]": 0.19}, "electron_density_of_states_mass_mₑ": 0.42, "effective_density_of_conduction_states_at_300_K_per_cm3": 6.7e+18, "conduction_bottom_at": "Γ", "distance_to_the_next_conduction_band_eV": 0.0, "hole_mass_mₑ": 0.48, "hole_masses_by_direction_mₑ": {"along b": 0.47, "at 11° from [10−1]": 0.48, "at 11° from [101]": 0.49}, "hole_density_of_states_mass_mₑ": 1.2, "effective_density_of_valence_states_at_300_K_per_cm3": 3.1e+19, "valence_top_at": "Γ", "distance_to_the_next_valence_band_eV": 0.0}, "ground_state": {"method": "r²SCAN", "program": "our DFT code", "energy_above_hull_meV_per_atom": 10, "magnetic_order_without_4f_moments": "none"}, "notes_on_the_results": {"notes": ["Three bands meet at the valence top, to within 5 meV.", "The gap of these bands, 0.26 eV, is well under HSE06's, 0.74, so a light band's mass is probably too light.", "The remaining notes are on the crystal's structure and ground state.", "In r²SCAN, a gap as narrow as this crystal's is often half the real one, or less."], "on_the_method": {"known_error": "These bands' gap is far from HSE06's, which our tests don't cover, and a light band's mass can then be off by a factor of two or more."}}, "run_times": {"this_property": ["Our DFT code, r²SCAN single point with band energies, 6 runs (16 atoms, 5×5×5 k-mesh): from 9 s (bands at 72 k-points) to 46 s (bands at 285 k-points) on 16 vCPUs, summing to 2.5 min.", "BoltzTraP2, band interpolation and Boltzmann transport (16 atoms, 10 bands, 672 irreducible k-points): 36 s on 4 vCPUs (AMD EPYC).", "Together these used 43 vCPU-minutes."]}}